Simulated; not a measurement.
{"formula": "Cu3AsSe4", "space_group": "I-42m", "property": "dilute substitutional solute", "of": {"solute": "Mn"}, "method": {"name": "r²SCAN supercell, relaxed in a fixed cell and corrected for its strain", "program": "dft", "known_error": "In pure non-magnetic metals, plain r²SCAN missed 22 measured heats of solution by 0.13 eV on average and up to 0.5, 32 changes of volume by 0.6 Å³ and up to 3.8, with transition metals' the worst, and 18 bindings with a vacancy by 0.07 eV and up to 0.2, and all three heats at saturation were 0.3 to 0.7 eV too high; no compound was checked."}, "notes": ["One atom of Mn took the place of one of As or Cu or Se in a supercell of 48 atoms that repeats every 10.4 Å, and the atoms were relaxed in the fixed cell. Each of four unlike sites was calculated.", "An element's sites are numbered in the order in which the structure lists them.", "The remaining notes are on the crystal's structure and ground state.", "r²SCAN puts Cu's and Ag's filled d levels too high, so such a compound's gap is typically 0.6 to 1.1 eV too narrow, and can close."], "caution": "The crystal's structure or ground state is in some doubt; see the notes after the results.", "structure": {"cell": {"a": 5.566, "c": 11.049}, "sites": [["Cu", "2a", 0, 0, 0], ["Cu", "4d", 0, 0.5, 0.25], ["As", "2b", 0, 0, 0.5], ["Se", "8i", 0.2462, 0.2462, 0.1289]], "relaxed_in": "r²SCAN", "starting_structure": "a calculated one from the Materials Project"}, "values": {"replaces": "As", "heat_of_solution_from_its_element_eV": -1.75, "chemical_potential_of_the_replaced_atom_for_that_heat_from_its_element_eV": -0.28, "heat_of_solution_at_saturation_eV": 0.17, "change_of_volume_Å3_per_solute_atom": -4.1, "solute_moment_μB": 3.9}, "ground_state": {"method": "r²SCAN", "program": "dft", "energy_above_hull_meV_per_atom": 0, "magnetic_order": "none"}, "notes_on_the_results": {"notes": ["Its heat of solution on As is −1.75 eV, counted from antiferromagnetic δ-Mn (space group Im-3m, lower in r²SCAN than its usual form), so dissolving it gives off heat. That is for the growth of the host that favours the solute most, with a chemical potential, counted from the element at 0 K, of −0.28 eV for As, in equilibrium with solid As₂Se₃ from the Materials Project and solid CuSe from our own calculations. The heat would be −1.16 eV on Cu1, −1.16 eV on Cu2 and 0.97 eV on Se, in the growth that favours each. So those differences needn't be site preferences. The Mn prefers the site of As to that of Cu1 by 0.59 eV where the host is grown poorest in As or Cu or Se. At saturation the heat on As is 0.17 eV, with chemical potentials, counted from the elements at 0 K, of −1.75 eV for Mn and −0.11 eV for As, in equilibrium with solid CuSe from our own calculations, solid CuAsSe from the Materials Project and solid CuMn₂Se₄ (structure by analogy). That heat depends on how stable solid CuSe and solid CuMn₂Se₄ really are, for which only a predicted structure was used. The higher the heat at saturation, the less dissolves.", "With the Mn on As, relaxing moves the nearest atoms: 4 Se by under 0.01 Å on average. The Mn stays on the site, and as nearest neighbours has 4 Se at 2.45 Å. By the cell's stress and the host's bulk modulus, each atom of Mn would shrink the crystal by 4.1 Å³, or 19% of a mean atom's volume. The Mn has a moment of 3.93 μB. A real solute's may fluctuate or be screened, which this calculation can't show, and its size and heat depend on it. The cell has a net moment of 3.42 μB, along the solute's.", "On Cu1 the Mn would change the volume by +12.0 Å³, has a moment of 4.15 μB, and has 4 Se at 2.51 Å. On Cu2 it would change the volume by +12.1 Å³, has a moment of 4.13 μB, and has 4 Se at 2.49 Å. On Se it would change the volume by +3.9 Å³, ends 1.59 Å off the site, has a moment of 4.28 μB, and has 4 Se at 2.55 to 2.78 Å, 1 Cu at 2.75 Å and 1 As at 2.95 Å.", "No site between the atoms was calculated. Each cell was relaxed again after the Mn had been pushed 0.3 Å off its place, so that no symmetry could hold it. That gained no more than 0.02 eV. A lower form may still have been missed. Zero-point motion and the entropy of vibrations are left out.", "The remaining notes are on the crystal's structure and ground state.", "Learned potentials relaxed some other structures of this formula and put them higher, and DFT didn't calculate them, so one may still be lower."]}, "run_times": {"this_property": ["Choice of a supercell: 4 s on 16 vCPUs (AMD EPYC).", "r²SCAN single point (8 atoms, 1,050 k-points): 56 s on 16 vCPUs (AMD EPYC).", "r²SCAN single point, 10 runs: from 44 s (8 atoms, 1,050 k-points) to 14 min (48 atoms, 175 k-points, spin-polarised) on 16 vCPUs, summing to 59 min.", "r²SCAN relaxation in a fixed cell, 16 runs (48 atoms, 3×3×3 k-mesh): from 97 s (4 steps) to 10 min (spin-polarised, 13 steps) on 16 vCPUs, summing to 65 min.", "Together these used 33 vCPU-hours.", "Its runs, timed or not, include those on the perfect crystal, but not any shared ones behind its elements' energies and its competing phases."]}}